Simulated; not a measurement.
{"subject": "Diffusion of the Ru interstitial along the coincidence interface of RuAl(110) with Si-terminated 3C-SiC(111)", "series": ["Interstitials diffusing along the coincidence interface of RuAl(110) with Si-terminated 3C-SiC(111), in which the moving element changes", "Diffusion of the Ru interstitial along interfaces of RuAl (CsCl type), in which the liner or cap changes"], "method": "Plane-wave PAW r²SCAN, at a cutoff of 450 eV, with no spin–orbit coupling, zero-point energy, tunnelling or entropy. The periodic cell has 316 sites and one defect, 12.3 Å from its images. Its size is fixed, as are the atoms at its second interface, 12.6 Å away through the RuAl and 10.4 Å on the other side. The perfect crystal's cell has 128 sites, and meshes that are about as dense. A learned potential proposed the defect's forms and the hops between them, some of several atoms at once, from 4.5 Å into the RuAl, where heights are negative, to 1.0 Å beyond the interface. An optimiser of ours then relaxed on r²SCAN's forces the forms that might be lowest, and the forms and saddles of the lowest routes, aiming at 0.03 eV/Å, on 3 k-points and with a Gaussian smearing of 0.25 eV. Those runs had no spin. For some lesser hop it found only a path that stays under the route's top, and no saddle. Hops in which atoms pass from site to site in a ring round the cell, or that take an antisite about half its width from the rest of the defect, were left out. Each relaxed hop was traced from end to end, in steps that move no atom by more than about 1 Å, so a short one may have no points but its ends and its top. No frequencies were calculated. Each energy is a single point on 15 k-points, with a search for lower electronic states, extrapolated from a smearing of 0.15 eV. There the program solves a few k-points and interpolates to the rest, and the search's trials take a coarser mesh. The other methods are such single points on r²SCAN's deciding structures, on 15 k-points, scaled to their own volume of RuAl: PBEsol (390 eV, lengths × 0.9975) and RPBE (390 eV, lengths × 1.0131). Lengths, charges and moments are r²SCAN's. A route is a chain of hops that carries the defect on without end, at least partly along the named direction, and its migration barrier is its highest point over that defect's lowest form. Forms with Ru on the other element's site, beside an extra atom of that, were sought too, and a barrier counts from one if it's lowest. Hops to them weren't sought systematically, though any that turned up count, and that atom wasn't followed away. The clean interface has the crystal's composition, and a strongly bound defect may mean that a real one doesn't. Each migration barrier counts from the lowest state in its own cell, so where the interface binds the mover it can have a higher one than the crystal and still carry more.", "known_errors": "In random cases without a gap, a second search, twice as hard and on another potential, changed the easiest direction's value by 0.03 eV on average (2% of the mean value), and by over 0.1 eV in 4 of 32, and the other direction's by 0.02 eV on average (1% of the mean value), and by over 0.1 eV in 3 of 32. In tests, mostly of metals' grain boundaries, a new search in a cell of about twice the area changed the easiest direction's value by 0.15 eV on average (8% of the mean value), and by over 0.1 eV in 7 of 12, and the other direction's by 0.13 eV on average (6% of the mean value), and by over 0.1 eV in 3 of 11. One ordered boundary or interface at 0 K isn't a real one, which is more disordered and has many routes.", "lab_check": "This sort missed its lab check, of activation energies along wires' interfaces. Differences between liners or caps were off by 0.39 eV, or 128% of their measured size. Real liners and caps are often amorphous, and ours are crystals.", "clean_interface": {"method": "r²SCAN", "surface_cells_of_wire_and_partner": [13, 20], "angle_between_their_shortest_lattice_vectors_deg": 16.1, "wire_strain_percent": 0, "partner_principal_strains_percent": [0.8, -1.3], "wire_thickness_A": 12.6, "partner_thickness_A": 10.4, "wire_atoms_in_a_full_layer": 26, "wire_atoms_added_at_the_interface": 0, "wires_outer_layers": [{"atoms": 26, "spacing_from_the_partners_first_layer_A": 2.27}], "pairs_across_the_interface": {"Al-C": {"shortest_A": 3.01}, "Al-Si": {"shortest_A": 2.57, "within_2.78_A": {"pairs_per_nm2": 5.5, "mean_A": 2.66}}, "Ru-C": {"shortest_A": 2.39, "within_2.66_A": {"pairs_per_nm2": 2.4, "mean_A": 2.45}}, "Ru-Si": {"shortest_A": 2.36, "within_3.08_A": {"pairs_per_nm2": 14.7, "mean_A": 2.55}}}, "work_of_separation_J_m2": 3.78, "work_of_parting_one_layer_within_the_wire_J_m2": 4.19, "found_by": "learned potentials' searches over translations and the number of the wire's formula units, with the lowest forms relaxed in r²SCAN. The orientation and termination were chosen, and the interface was kept sharp."}, "doubts": ["Some of these results are doubtful; see the notes after them."], "in_the_perfect_crystal": [{"defect": "the Ru interstitial", "searched": {"PET-MAD": {"starts": 88, "forms": 2, "paths": 24}, "r²SCAN": {"forms": 2, "paths": 1}}, "forms": [{"form": "A", "atoms_between_sites": ["Ru", "Ru"], "Ru_atom_farthest_off_a_site": {"neighbours_A": {"Ru": [2.31, 2.36], "Al": [2.44, 2.44, 2.44, 2.44]}, "next_atom_beyond_those_A": 3.05, "Voronoi_volume_A3": 13.1, "from_the_nearest_Ru_site_A": 1.16, "Bader_charge_e": -1.37}, "host_atoms_well_off_their_sites": 2, "over_the_lowest_form_eV": {"r²SCAN": 0.0}}], "main_hops": [{"hop": 1, "between_forms": ["A", "A"], "atoms_that_move_A": [["Ru", 1.3], ["Ru", 1.3], ["Ru", 1.16], ["Ru", 1.16], ["Ru", 1.06]], "Ru_at_the_top": {"neighbours_A": {"Ru": [2.34, 2.37], "Al": [2.47, 2.47, 2.47, 2.47]}, "next_atom_beyond_those_A": 3.0, "Voronoi_volume_A3": 13.3, "Bader_charge_e": -1.35}, "top_over_its_two_ends_eV": {"r²SCAN": [0.07, 0.07]}, "top_over_the_lowest_form_eV": {"r²SCAN": 0.07}}], "lowest_route_in_any_direction": {"hops_in_a_repeat": 1, "repeat_A": 5.97, "highest_hop": 1, "migration_barrier_eV": {"r²SCAN": 0.07, "PBEsol": 0.07, "RPBE": 0.06}}}], "at_the_interface": [{"defect": "the Ru interstitial", "searched": {"PET-MAD": {"starts": 396, "forms": 101, "paths": 1004}, "r²SCAN": {"forms": 24, "paths": 13, "further_tops_looked_at": 25}}, "forms": [{"form": "A", "atoms_between_sites": ["Ru"], "Ru_atom_farthest_off_a_site": {"height_A": -0.2, "neighbours_A": {"C": [2.13], "Si": [2.27, 2.32, 2.59], "Al": [2.3, 2.37], "Ru": [2.31]}, "next_atom_beyond_those_A": 3.02, "Voronoi_volume_A3": 12.2, "from_the_nearest_Ru_site_A": 1.62, "Bader_charge_e": -1.62, "moment_muB": 0.01}, "host_atoms_well_off_their_sites": 1, "over_the_lowest_form_eV": {"r²SCAN": 0.0}}, {"form": "B", "atoms_between_sites": ["Ru"], "Ru_atom_farthest_off_a_site": {"height_A": -0.07, "neighbours_A": {"C": [2.1], "Si": [2.25, 2.28], "Al": [2.27, 2.4], "Ru": [2.37]}, "next_atom_beyond_those_A": 2.71, "Voronoi_volume_A3": 11.7, "from_the_nearest_Ru_site_A": 2.13, "Bader_charge_e": -1.51, "moment_muB": 0.0}, "host_atoms_well_off_their_sites": 1, "over_the_lowest_form_eV": {"r²SCAN": 0.0}}, {"form": "C", "atoms_between_sites": ["Ru", "Ru"], "Ru_atom_farthest_off_a_site": {"height_A": -0.3, "neighbours_A": {"C": [2.2], "Al": [2.27, 2.33], "Si": [2.3, 2.36, 2.72], "Ru": [2.49]}, "next_atom_beyond_those_A": 3.03, "Voronoi_volume_A3": 13.2, "from_the_nearest_Ru_site_A": 1.65, "Bader_charge_e": -1.48, "moment_muB": -0.0}, "host_atoms_well_off_their_sites": 2, "over_the_lowest_form_eV": {"r²SCAN": 0.11}}, {"form": "D", "atoms_between_sites": ["Ru", "Si"], "Ru_atom_farthest_off_a_site": {"height_A": 0.09, "neighbours_A": {"C": [2.02], "Si": [2.25, 2.3], "Al": [2.32, 2.42], "Ru": [2.33]}, "next_atom_beyond_those_A": 2.67, "Voronoi_volume_A3": 11.7, "from_the_nearest_Ru_site_A": 2.03, "Bader_charge_e": -1.42, "moment_muB": 0.0}, "host_atoms_well_off_their_sites": 1, "over_the_lowest_form_eV": {"r²SCAN": 0.13}}, {"form": "E", "atoms_between_sites": ["Ru", "Si"], "Ru_atom_farthest_off_a_site": {"height_A": 0.55, "neighbours_A": {"C": [2.13, 2.2, 2.44], "Si": [2.25, 2.27, 2.28], "Al": [2.38, 2.72], "Ru": [2.67]}, "next_atom_beyond_those_A": 3.03, "Voronoi_volume_A3": 11.0, "from_the_nearest_Ru_site_A": 2.55, "Bader_charge_e": -0.96, "moment_muB": -0.0}, "host_atoms_well_off_their_sites": 2, "over_the_lowest_form_eV": {"r²SCAN": 0.21}}, {"form": "F", "atoms_between_sites": ["Ru"], "Ru_atom_farthest_off_a_site": {"height_A": -0.2, "neighbours_A": {"C": [2.11], "Al": [2.28, 2.36], "Si": [2.3, 2.38, 2.39], "Ru": [2.36]}, "next_atom_beyond_those_A": 2.95, "Voronoi_volume_A3": 12.1, "from_the_nearest_Ru_site_A": 1.73, "Bader_charge_e": -1.6, "moment_muB": -0.0}, "host_atoms_well_off_their_sites": 1, "over_the_lowest_form_eV": {"r²SCAN": 0.22}}, {"form": "G", "atoms_between_sites": ["Ru", "Si"], "Ru_atom_farthest_off_a_site": {"height_A": 0.51, "neighbours_A": {"Si": [2.16, 2.18, 2.26], "C": [2.2, 2.25, 2.36], "Al": [2.45, 2.52], "Ru": [2.62]}, "next_atom_beyond_those_A": 3.03, "Voronoi_volume_A3": 10.7, "from_the_nearest_Ru_site_A": 2.34, "Bader_charge_e": -1.55, "moment_muB": 0.05}, "host_atoms_well_off_their_sites": 1, "over_the_lowest_form_eV": {"r²SCAN": 0.32}}, {"form": "H", "atoms_between_sites": ["Ru", "Ru"], "Ru_atom_farthest_off_a_site": {"height_A": -1.29, "neighbours_A": {"Ru": [2.22, 2.51], "Al": [2.38, 2.45, 2.49], "Si": [2.49]}, "next_atom_beyond_those_A": 2.84, "Voronoi_volume_A3": 13.3, "from_the_nearest_Ru_site_A": 1.13, "Bader_charge_e": -1.59, "moment_muB": 0.01}, "host_atoms_well_off_their_sites": 2, "over_the_lowest_form_eV": {"r²SCAN": 0.32}}, {"form": "I", "atoms_between_sites": ["Ru", "Ru"], "Ru_atom_farthest_off_a_site": {"height_A": -0.18, "neighbours_A": {"C": [2.13], "Ru": [2.25, 2.34], "Si": [2.28, 2.32, 2.71], "Al": [2.48, 2.65]}, "next_atom_beyond_those_A": 3.09, "Voronoi_volume_A3": 12.1, "from_the_nearest_Ru_site_A": 1.46, "Bader_charge_e": -1.39, "moment_muB": 0.0}, "host_atoms_well_off_their_sites": 1, "over_the_lowest_form_eV": {"r²SCAN": 0.41}}, {"form": "J", "atoms_between_sites": ["Ru"], "Ru_atom_farthest_off_a_site": {"height_A": -0.13, "neighbours_A": {"C": [2.1], "Si": [2.28, 2.35, 2.49], "Ru": [2.29, 2.29], "Al": [2.42, 2.74]}, "next_atom_beyond_those_A": 3.22, "Voronoi_volume_A3": 12.1, "from_the_nearest_Ru_site_A": 1.71, "Bader_charge_e": -1.37, "moment_muB": 0.09}, "host_atoms_well_off_their_sites": 1, "over_the_lowest_form_eV": {"r²SCAN": 0.48}}], "main_hops": [{"hop": 1, "between_forms": ["G", "A"], "atoms_that_move_A": [["Ru", 1.45]], "Ru_at_the_top": {"height_A": 0.15, "neighbours_A": {"Si": [2.17, 2.31, 2.36], "Al": [2.27, 2.47], "C": [2.3, 2.35, 2.88], "Ru": [2.48, 2.86]}, "next_atom_beyond_those_A": 3.32, "Voronoi_volume_A3": 11.3, "Bader_charge_e": -1.5, "moment_muB": 0.04}, "top_over_its_two_ends_eV": {"r²SCAN": [0.38, 0.7]}, "top_over_the_lowest_form_eV": {"r²SCAN": 0.7}}, {"hop": 2, "between_forms": ["J", "G"], "atoms_that_move_A": [["Ru", 2.01]], "Ru_at_the_top": {"height_A": 0.13, "neighbours_A": {"C": [2.0], "Si": [2.23, 2.3], "Al": [2.34], "Ru": [2.35]}, "next_atom_beyond_those_A": 2.65, "Voronoi_volume_A3": 12.2, "Bader_charge_e": -1.18, "moment_muB": 0.05}, "top_over_its_two_ends_eV": {"r²SCAN": [0.98, 1.15]}, "top_over_the_lowest_form_eV": {"r²SCAN": 1.47}}, {"hop": 3, "between_forms": ["I", "J"], "atoms_that_move_A": [["Ru", 1.87], ["Ru", 1.69]], "Ru_at_the_top": {"height_A": -1.27, "neighbours_A": {"Ru": [2.23, 2.38, 2.79], "Al": [2.31, 2.42, 2.69], "Si": [2.57]}, "next_atom_beyond_those_A": 2.88, "Voronoi_volume_A3": 13.4, "Bader_charge_e": -1.25, "moment_muB": 0.0}, "top_over_its_two_ends_eV": {"r²SCAN": [1.14, 1.06]}, "top_over_the_lowest_form_eV": {"r²SCAN": 1.54}}, {"hop": 4, "between_forms": ["H", "A"], "atoms_that_move_A": [["Ru", 2.5], ["Ru", 1.81], ["Ru", 1.13]], "Ru_at_the_top": {"height_A": -1.01, "neighbours_A": {"Ru": [2.3, 2.35], "Al": [2.41, 2.5, 2.5], "Si": [2.53]}, "next_atom_beyond_those_A": 2.86, "Voronoi_volume_A3": 13.7, "Bader_charge_e": -1.36, "moment_muB": -0.0}, "top_over_its_two_ends_eV": {"r²SCAN": [1.26, 1.58]}, "top_over_the_lowest_form_eV": {"r²SCAN": 1.58}}], "lowest_route_along_[001]": {"hops_in_a_repeat": 5, "repeat_A": {"[001]": 14.91, "[1-10]": 4.22}, "highest_hop": 4, "migration_barrier_eV": {"r²SCAN": 1.58, "PBEsol": 1.77, "RPBE": 1.44}}, "lowest_route_along_[1-10]": {"hops_in_a_repeat": 5, "repeat_A": {"[001]": 14.91, "[1-10]": 4.22}, "highest_hop": 4, "migration_barrier_eV": {"r²SCAN": 1.58, "PBEsol": 1.77, "RPBE": 1.44}}}], "result": {"in the perfect crystal": {"migration_barrier_eV": {"r²SCAN": 0.07, "PBEsol": 0.07, "RPBE": 0.06}}, "along [001]": {"migration_barrier_eV": {"r²SCAN": 1.58, "PBEsol": 1.77, "RPBE": 1.44}}, "along [1-10]": {"migration_barrier_eV": {"r²SCAN": 1.58, "PBEsol": 1.77, "RPBE": 1.44}}, "segregation_energy_eV_negative_if_bound": {"r²SCAN": -2.56, "PBEsol": -2.97, "RPBE": -2.69}, "easiest_top_over_the_lowest_state_in_the_perfect_crystal_eV": {"r²SCAN": -0.98, "PBEsol": -1.21, "RPBE": -1.26}, "easiest_direction_less_the_perfect_crystal_eV": {"r²SCAN": 1.5, "PBEsol": 1.69, "RPBE": 1.37}, "agreement": "The methods agree on the sign. In r²SCAN, PBEsol and RPBE the migration barrier is higher along the interface. They span 0.32 eV, or 19% of the largest.", "with_the_segregation_energy_counted": {"about": "That difference plus the segregation energy is the change in the activation energy of the flux that this defect carries, while it's dilute and in equilibrium with the perfect crystal. A strongly bound one soon fills its sites, and then gains less. Another defect may carry more.", "easiest_direction_less_the_perfect_crystal_eV": {"r²SCAN": -1.05, "PBEsol": -1.28, "RPBE": -1.32}, "agreement": "The methods agree on the sign. In r²SCAN, PBEsol and RPBE that flux has a lower activation energy along the interface. They span 0.27 eV, or 20% of the largest."}, "log10_rates": {"about": "The common logarithm of (kT/h) exp(−E/kT), per second, with that migration barrier as E. The prefactor is assumed, and entropies and correlation are left out, so it may be off by a few powers of ten. It's for a defect that is already there.", "at_100_C": {"easiest direction": {"r²SCAN": -8.4, "PBEsol": -11.0, "RPBE": -6.6, "spread": 4.4}, "perfect crystal": {"r²SCAN": 11.9, "PBEsol": 11.9, "RPBE": 12.1, "spread": 0.2}}, "at_400_C": {"easiest direction": {"r²SCAN": 1.3, "PBEsol": -0.1, "RPBE": 2.4, "spread": 2.5}, "perfect crystal": {"r²SCAN": 12.6, "PBEsol": 12.6, "RPBE": 12.7, "spread": 0.1}}}}, "structures": {"of": "the Ru interstitial, at the interface, relaxed in r²SCAN", "cell_A": [[-8.9482, 8.4365, 0.0], [-5.9655, -12.6547, 0.0], [-0.5415, -0.1772, 22.9711]], "interface_at_z_A": 11.49, "symbols": "Al Al Al Al Al Al Al Al Al Al Al Al Al Si Si Si Si Si Si Si Si Si Si Si Si Si Si Si Si Si Si Si Si C C C C C C C C C C C C C C C C C C C C Ru Ru Ru Ru Ru Ru Ru Ru Ru Ru Ru Ru Ru Al Al Al Al Al Al Al Al Al Al Al Al Al Al Al Al Al Al Al Al Al Al Al Al Al Al Al Al Al Al Al Al Al Al Al Al Al Al Al Al Al Al Al Al Al Al Al Al Al Al Al Al Al Al Al Al Al Al Al Al Al Al Al Al Al Si Si Si Si Si Si Si Si Si Si Si Si Si Si Si Si Si Si Si Si C C C C C C C C C C C C C C C C C C C C Si Si Si Si Si Si Si Si Si Si Si Si Si Si Si Si Si Si Si Si C C C C C C C C C C C C C C C C C C C C Si Si Si Si Si Si Si Si Si Si Si Si Si Si Si Si Si Si Si Si C C C C C C C C C C C C C C C C C C C C Ru Ru Ru Ru Ru Ru Ru Ru Ru Ru Ru Ru Ru Ru Ru Ru Ru Ru Ru Ru Ru Ru Ru Ru Ru Ru Ru Ru Ru Ru Ru Ru Ru Ru Ru Ru Ru Ru Ru Ru Ru Ru Ru Ru Ru Ru Ru Ru Ru Ru Ru Ru Ru Ru Ru Ru Ru Ru Ru Ru Ru Ru Ru Ru Ru Ru", "lowest_form_A": [[4.0, 2.0, 22.81], [3.91, 6.07, 22.73], [6.94, -2.29, 22.86], [7.03, 1.98, 22.83], [7.07, 6.16, 22.79], [6.97, 10.38, 22.79], [9.92, -2.25, 22.89], [9.95, 1.86, 22.8], [10.06, 6.24, 22.85], [3.98, -2.22, 22.8], [12.89, 1.96, 22.82], [7.03, -6.48, 22.89], [0.99, 1.92, 22.87], [4.41, 6.72, 20.15], [10.4, -2.6, 20.2], [5.14, 9.6, 20.2], [11.1, 0.33, 20.18], [8.13, -0.46, 20.19], [-0.07, -0.06, 20.18], [11.87, 3.26, 20.25], [8.86, 2.47, 20.21], [5.89, 1.64, 20.21], [9.65, -5.54, 20.23], [6.62, -6.36, 20.2], [9.64, 5.47, 20.21], [6.62, 4.6, 20.21], [3.66, 3.75, 20.2], [7.4, -3.44, 20.25], [4.38, -4.24, 20.2], [7.38, 7.55, 20.23], [5.14, -1.35, 20.23], [2.13, -2.16, 20.19], [2.94, 0.76, 20.23], [11.64, -1.34, 20.79], [8.68, -2.14, 20.94], [12.36, 1.54, 20.82], [9.38, 0.8, 20.83], [6.4, -0.06, 20.77], [13.06, 4.59, 20.89], [10.1, 3.76, 20.86], [7.15, 2.91, 20.88], [4.17, 2.05, 20.76], [7.91, -5.15, 20.81], [10.87, 6.75, 20.86], [7.9, 5.81, 20.84], [4.9, 5.03, 20.8], [1.95, 4.15, 20.78], [5.67, -3.04, 20.84], [8.62, 8.82, 20.77], [5.66, 7.93, 20.79], [3.4, -0.95, 20.83], [6.34, 10.91, 20.83], [1.18, 1.15, 20.88], [2.56, -0.13, 22.76], [2.34, 4.07, 22.87], [5.43, -4.34, 22.7], [5.54, -0.12, 22.68], [5.48, 4.14, 22.74], [5.53, 8.17, 22.89], [8.44, -4.4, 22.74], [8.53, -0.26, 22.64], [8.54, 4.11, 22.5], [8.48, 8.36, 22.82], [11.59, -0.19, 22.7], [11.43, 4.07, 22.62], [-0.46, -0.21, 22.61], [4.58, 4.25, 1.89], [4.45, 8.48, 1.94], [7.54, 0.04, 1.83], [7.53, 4.26, 1.85], [7.56, 8.48, 1.98], [1.54, 0.03, 1.89], [10.52, 0.02, 1.83], [10.49, 4.25, 1.84], [4.59, -4.18, 1.9], [4.5, 0.06, 1.91], [13.5, 4.23, 1.88], [7.49, -4.18, 1.86], [10.42, -4.19, 1.98], [4.52, 6.38, 3.99], [13.48, 2.15, 3.98], [7.52, 2.17, 3.98], [7.5, 6.38, 3.97], [7.48, 10.58, 3.96], [1.54, 2.16, 4.02], [10.5, 2.17, 3.99], [10.51, 6.37, 4.01], [4.53, -2.06, 3.99], [4.52, 2.16, 3.98], [7.51, -6.3, 4.04], [7.5, -2.05, 4.0], [10.5, -2.07, 4.01], [4.51, 8.49, 6.1], [13.48, 4.27, 6.1], [7.51, 4.28, 6.06], [7.46, 8.47, 6.03], [1.52, 0.06, 6.09], [10.5, -4.16, 6.08], [10.5, 4.27, 6.07], [4.55, -4.17, 6.09], [4.51, 0.05, 6.03], [4.5, 4.28, 6.07], [7.48, -4.17, 6.13], [7.54, 0.06, 6.02], [10.49, 0.06, 6.09], [13.48, 2.15, 8.33], [7.51, -6.3, 8.23], [7.47, 6.35, 8.16], [7.49, 10.62, 8.25], [1.57, 2.17, 8.23], [10.46, -2.02, 8.28], [10.44, 6.34, 8.19], [4.42, -2.13, 8.01], [4.47, 2.22, 8.21], [4.51, 6.41, 8.28], [7.57, -2.1, 8.19], [7.48, 2.19, 8.14], [10.53, 2.14, 8.2], [13.41, 4.28, 10.26], [7.72, -4.38, 10.21], [7.49, 8.54, 10.19], [1.65, 0.08, 10.17], [10.45, -4.13, 10.24], [10.38, 0.07, 10.15], [4.18, -4.49, 10.08], [4.38, 0.38, 10.25], [4.48, 4.35, 10.21], [4.62, 8.45, 10.2], [7.53, 0.27, 10.21], [7.47, 4.19, 10.14], [10.53, 4.26, 10.27], [9.58, -5.6, 12.59], [6.59, -6.33, 12.61], [10.41, -2.62, 12.59], [7.45, -3.49, 12.87], [4.34, -4.33, 12.82], [11.08, 0.42, 12.64], [8.16, -0.46, 12.67], [5.19, -1.28, 12.59], [2.2, -2.18, 12.52], [11.81, 3.43, 12.71], [8.87, 2.54, 12.58], [5.9, 1.69, 12.62], [2.93, 0.92, 12.63], [-0.08, 0.02, 12.62], [9.58, 5.52, 12.65], [6.59, 4.66, 12.65], [3.6, 3.62, 12.63], [7.35, 7.46, 12.61], [4.52, 6.61, 12.51], [5.12, 9.64, 12.65], [7.9, -5.17, 13.38], [10.85, 6.68, 13.41], [8.67, -2.17, 13.24], [5.65, -2.99, 13.36], [8.58, 8.79, 13.28], [9.38, 0.82, 13.3], [6.42, -0.03, 13.26], [3.43, -0.86, 13.18], [6.41, 10.93, 13.16], [10.09, 3.81, 13.3], [7.15, 2.95, 13.28], [4.21, 2.04, 13.41], [1.19, 1.2, 13.33], [13.1, 4.63, 13.3], [7.85, 5.85, 13.38], [4.85, 4.94, 13.29], [1.88, 4.13, 13.27], [5.62, 7.96, 13.27], [11.65, -1.3, 13.12], [12.35, 1.68, 13.21], [1.9, 4.15, 15.16], [7.88, -5.14, 15.23], [11.63, -1.34, 15.1], [8.64, -2.17, 15.19], [5.64, -3.01, 15.22], [12.33, 1.66, 15.16], [9.37, 0.81, 15.17], [6.4, -0.04, 15.16], [3.41, -0.89, 15.12], [13.1, 4.61, 15.18], [10.1, 3.78, 15.19], [7.14, 2.93, 15.17], [4.17, 2.05, 15.23], [1.17, 1.21, 15.19], [10.86, 6.69, 15.25], [7.87, 5.86, 15.23], [4.88, 4.98, 15.16], [8.6, 8.8, 15.17], [5.63, 7.96, 15.15], [6.39, 10.91, 15.12], [9.13, -3.86, 15.82], [6.15, -4.7, 15.86], [9.89, -0.9, 15.75], [6.9, -1.74, 15.8], [3.9, -2.58, 15.78], [10.61, 2.08, 15.78], [7.64, 1.22, 15.79], [4.66, 0.34, 15.81], [1.67, -0.5, 15.76], [11.37, 5.0, 15.84], [8.38, 4.17, 15.84], [5.41, 3.32, 15.83], [2.42, 2.47, 15.82], [8.39, -6.82, 15.84], [9.12, 7.13, 15.84], [6.12, 6.27, 15.8], [3.14, 5.42, 15.76], [6.87, 9.22, 15.77], [3.88, 8.39, 15.74], [13.6, 2.89, 15.76], [3.15, 5.42, 17.66], [9.13, -3.86, 17.71], [3.89, 8.38, 17.65], [9.88, -0.91, 17.66], [6.9, -1.74, 17.7], [13.59, 2.88, 17.68], [10.61, 2.06, 17.68], [7.64, 1.22, 17.68], [4.65, 0.36, 17.7], [8.38, -6.8, 17.71], [11.36, 5.01, 17.72], [8.38, 4.18, 17.71], [5.4, 3.33, 17.7], [2.42, 2.47, 17.7], [6.14, -4.68, 17.73], [9.12, 7.13, 17.71], [6.13, 6.27, 17.68], [3.89, -2.58, 17.68], [6.87, 9.22, 17.68], [1.66, -0.49, 17.67], [10.38, -2.58, 18.3], [7.41, -3.42, 18.35], [11.11, 0.36, 18.28], [8.15, -0.48, 18.29], [5.15, -1.34, 18.32], [11.86, 3.31, 18.34], [8.88, 2.48, 18.32], [5.91, 1.63, 18.31], [2.91, 0.77, 18.31], [6.65, -6.39, 18.33], [9.64, 5.44, 18.33], [6.64, 4.58, 18.32], [3.67, 3.74, 18.29], [9.64, -5.56, 18.33], [4.4, -4.26, 18.31], [7.38, 7.52, 18.32], [4.39, 6.69, 18.27], [2.15, -2.17, 18.29], [5.14, 9.63, 18.29], [-0.08, -0.06, 18.3], [3.04, 2.17, 1.88], [3.04, 6.33, 1.89], [6.01, -2.04, 1.88], [6.04, 2.14, 1.85], [6.01, 6.41, 1.81], [6.02, 10.55, 1.82], [8.99, -2.07, 1.92], [9.03, 2.15, 1.83], [9.03, 6.36, 1.85], [3.05, -2.08, 1.89], [11.97, 2.17, 1.86], [12.01, 6.33, 1.91], [9.0, -6.32, 1.91], [3.04, 4.27, 3.99], [11.96, 0.05, 3.99], [6.03, 0.06, 3.96], [6.03, 4.28, 3.96], [5.99, 8.48, 3.98], [0.05, 0.03, 3.98], [9.02, 0.06, 3.94], [9.01, 4.27, 3.95], [9.02, 8.48, 3.99], [3.02, 0.04, 3.98], [11.99, 4.26, 3.99], [6.04, -4.17, 3.99], [8.96, -4.18, 4.02], [3.03, 6.4, 6.13], [12.01, 2.15, 6.12], [6.0, 2.17, 6.09], [5.98, 6.39, 6.1], [6.0, 10.59, 6.12], [9.0, -6.27, 6.15], [9.01, 2.16, 6.09], [8.99, 6.38, 6.08], [2.98, -2.06, 6.04], [3.03, 2.17, 6.11], [11.98, 6.38, 6.15], [6.03, -2.03, 6.09], [9.01, -2.06, 6.11], [11.98, 0.06, 8.26], [11.98, 4.22, 8.22], [5.97, 4.3, 8.14], [6.01, 8.51, 8.21], [0.04, 0.01, 8.23], [9.02, -4.15, 8.19], [9.02, 4.25, 8.15], [8.9, 8.47, 8.09], [3.05, 0.06, 8.15], [3.0, 4.35, 8.22], [5.99, -4.12, 8.3], [6.02, 0.05, 8.11], [8.96, 0.05, 8.16], [12.02, 1.94, 10.85], [12.0, 6.38, 10.3], [6.08, 6.32, 10.48], [6.1, 10.74, 10.75], [9.07, -6.36, 10.36], [8.78, -1.95, 10.69], [8.88, 6.2, 10.4], [3.13, -2.06, 10.31], [3.01, 2.29, 10.47], [2.9, 6.48, 10.64], [5.77, -1.51, 10.0], [5.99, 2.22, 10.28], [9.01, 2.23, 10.24], [-9.09, -7.64, 11.28]], "top_of_the_easiest_route_A": [[4.0, 2.0, 22.81], [3.91, 6.07, 22.73], [6.94, -2.29, 22.86], [7.03, 1.98, 22.83], [7.07, 6.16, 22.79], [6.97, 10.38, 22.79], [9.92, -2.25, 22.89], [9.95, 1.86, 22.8], [10.06, 6.24, 22.85], [3.98, -2.22, 22.8], [12.89, 1.96, 22.82], [7.03, -6.48, 22.89], [0.99, 1.92, 22.87], [4.41, 6.72, 20.15], [10.4, -2.6, 20.2], [5.14, 9.6, 20.2], [11.1, 0.33, 20.18], [8.13, -0.46, 20.19], [-0.07, -0.06, 20.18], [11.87, 3.26, 20.25], [8.86, 2.47, 20.21], [5.89, 1.64, 20.21], [9.65, -5.54, 20.23], [6.62, -6.36, 20.2], [9.64, 5.47, 20.21], [6.62, 4.6, 20.21], [3.66, 3.75, 20.2], [7.4, -3.44, 20.25], [4.38, -4.24, 20.2], [7.38, 7.55, 20.23], [5.14, -1.35, 20.23], [2.13, -2.16, 20.19], [2.94, 0.76, 20.23], [11.64, -1.34, 20.79], [8.68, -2.14, 20.94], [12.36, 1.54, 20.82], [9.38, 0.8, 20.83], [6.4, -0.06, 20.77], [13.06, 4.59, 20.89], [10.1, 3.76, 20.86], [7.15, 2.91, 20.88], [4.17, 2.05, 20.76], [7.91, -5.15, 20.81], [10.87, 6.75, 20.86], [7.9, 5.81, 20.84], [4.9, 5.03, 20.8], [1.95, 4.15, 20.78], [5.67, -3.04, 20.84], [8.62, 8.82, 20.77], [5.66, 7.93, 20.79], [3.4, -0.95, 20.83], [6.34, 10.91, 20.83], [1.18, 1.15, 20.88], [2.56, -0.13, 22.76], [2.34, 4.07, 22.87], [5.43, -4.34, 22.7], [5.54, -0.12, 22.68], [5.48, 4.14, 22.74], [5.53, 8.17, 22.89], [8.44, -4.4, 22.74], [8.53, -0.26, 22.64], [8.54, 4.11, 22.5], [8.48, 8.36, 22.82], [11.59, -0.19, 22.7], [11.43, 4.07, 22.62], [-0.46, -0.21, 22.61], [4.6, 4.21, 1.9], [4.47, 8.44, 1.93], [7.55, 0.01, 1.83], [7.55, 4.22, 1.85], [7.58, 8.43, 1.98], [1.57, -0.01, 1.89], [10.53, -0.01, 1.82], [10.5, 4.22, 1.84], [4.61, -4.22, 1.9], [4.53, 0.02, 1.9], [13.53, 4.2, 1.88], [7.51, -4.22, 1.86], [10.44, -4.23, 1.98], [4.58, 6.3, 3.95], [13.5, 2.08, 3.94], [7.55, 2.09, 3.97], [7.54, 6.3, 3.95], [7.54, 10.51, 3.97], [1.57, 2.08, 4.0], [10.53, 2.09, 3.98], [10.54, 6.29, 4.0], [4.56, -2.14, 3.97], [4.56, 2.09, 3.98], [7.55, -6.38, 4.03], [7.52, -2.13, 3.97], [10.54, -2.14, 3.97], [4.57, 8.37, 6.06], [13.51, 4.17, 6.07], [7.56, 4.16, 6.05], [7.55, 8.38, 6.06], [1.59, -0.07, 6.07], [10.54, -4.28, 6.09], [10.54, 4.16, 6.05], [4.6, -4.28, 6.11], [4.58, -0.06, 6.07], [4.57, 4.15, 6.06], [7.54, -4.29, 6.14], [7.55, -0.06, 6.06], [10.54, -0.06, 6.08], [13.54, 2.01, 8.28], [7.61, -6.42, 8.2], [7.54, 6.24, 8.13], [7.48, 10.45, 8.06], [1.63, 2.02, 8.26], [10.59, -2.17, 8.07], [10.51, 6.2, 8.15], [4.61, -2.2, 8.13], [4.53, 2.03, 8.14], [4.62, 6.26, 8.2], [7.6, -2.2, 8.0], [7.56, 2.03, 8.13], [10.57, 2.01, 8.17], [13.58, 4.05, 10.19], [7.59, -4.6, 10.32], [7.53, 8.3, 10.15], [1.64, 0.01, 10.19], [10.59, -4.48, 10.26], [10.57, 0.02, 10.11], [4.5, -4.79, 10.2], [4.61, -0.02, 10.22], [4.56, 4.22, 10.19], [4.66, 8.32, 10.19], [7.55, 0.25, 10.2], [7.54, 4.02, 10.18], [10.54, 4.06, 10.25], [9.52, -5.52, 12.62], [6.54, -6.26, 12.58], [10.31, -2.52, 12.63], [7.34, -3.26, 12.74], [4.34, -4.11, 12.76], [11.02, 0.46, 12.67], [8.04, -0.48, 12.68], [5.06, -1.25, 12.82], [2.14, -2.07, 12.56], [11.79, 3.49, 12.69], [8.83, 2.59, 12.58], [5.85, 1.72, 12.61], [2.88, 0.95, 12.68], [-0.11, 0.16, 12.62], [9.55, 5.58, 12.63], [6.56, 4.75, 12.64], [3.57, 3.7, 12.66], [7.3, 7.53, 12.64], [4.34, 6.69, 12.52], [5.11, 9.71, 12.6], [7.8, -5.01, 13.28], [10.8, 6.82, 13.32], [8.61, -2.1, 13.41], [5.62, -2.92, 13.45], [8.53, 8.88, 13.27], [9.3, 0.85, 13.26], [6.34, 0.03, 13.32], [3.32, -0.79, 13.32], [6.35, 11.04, 13.17], [10.06, 3.87, 13.29], [7.1, 3.01, 13.25], [4.16, 2.1, 13.4], [1.15, 1.3, 13.38], [13.06, 4.71, 13.29], [7.83, 5.92, 13.38], [4.81, 5.03, 13.28], [1.84, 4.21, 13.26], [5.56, 8.01, 13.24], [11.56, -1.24, 13.25], [12.31, 1.73, 13.19], [1.86, 4.2, 15.16], [7.83, -5.04, 15.18], [11.57, -1.27, 15.15], [8.6, -2.11, 15.25], [5.61, -2.94, 15.29], [12.31, 1.7, 15.15], [9.32, 0.84, 15.17], [6.35, 0.01, 15.21], [3.34, -0.82, 15.2], [13.06, 4.67, 15.17], [10.07, 3.83, 15.17], [7.1, 2.98, 15.16], [4.13, 2.11, 15.24], [1.13, 1.28, 15.22], [10.82, 6.78, 15.2], [7.84, 5.91, 15.22], [4.85, 5.04, 15.16], [8.56, 8.86, 15.17], [5.58, 8.01, 15.14], [6.34, 10.98, 15.13], [9.1, -3.82, 15.83], [6.12, -4.64, 15.86], [9.85, -0.84, 15.81], [6.86, -1.68, 15.86], [3.85, -2.53, 15.82], [10.58, 2.12, 15.77], [7.61, 1.28, 15.8], [4.62, 0.4, 15.85], [1.61, -0.43, 15.82], [11.33, 5.07, 15.81], [8.35, 4.22, 15.83], [5.38, 3.37, 15.82], [2.39, 2.53, 15.84], [8.34, -6.74, 15.81], [9.09, 7.18, 15.82], [6.09, 6.32, 15.79], [3.11, 5.47, 15.78], [6.83, 9.28, 15.76], [3.86, 8.44, 15.76], [13.56, 2.95, 15.76], [3.13, 5.45, 17.67], [9.11, -3.83, 17.72], [3.88, 8.41, 17.66], [9.86, -0.87, 17.68], [6.87, -1.71, 17.73], [13.57, 2.92, 17.68], [10.59, 2.09, 17.68], [7.62, 1.25, 17.69], [4.63, 0.39, 17.73], [8.35, -6.76, 17.7], [11.34, 5.05, 17.7], [8.36, 4.21, 17.7], [5.38, 3.36, 17.69], [2.4, 2.51, 17.71], [6.12, -4.65, 17.73], [9.1, 7.16, 17.7], [6.12, 6.3, 17.68], [3.86, -2.55, 17.7], [6.85, 9.25, 17.67], [1.63, -0.45, 17.69], [10.36, -2.56, 18.31], [7.39, -3.4, 18.36], [11.1, 0.4, 18.29], [8.13, -0.45, 18.31], [5.13, -1.31, 18.34], [11.84, 3.34, 18.33], [8.87, 2.51, 18.32], [5.9, 1.66, 18.32], [2.88, 0.8, 18.33], [6.62, -6.36, 18.33], [9.62, 5.47, 18.33], [6.63, 4.61, 18.32], [3.65, 3.77, 18.3], [9.62, -5.54, 18.34], [4.39, -4.24, 18.31], [7.37, 7.55, 18.31], [4.38, 6.71, 18.27], [2.12, -2.14, 18.3], [5.12, 9.66, 18.3], [-0.11, -0.03, 18.3], [3.06, 2.14, 1.88], [3.06, 6.3, 1.88], [6.02, -2.08, 1.88], [6.05, 2.1, 1.85], [6.03, 6.37, 1.81], [6.04, 10.51, 1.82], [9.0, -2.11, 1.91], [9.04, 2.11, 1.83], [9.05, 6.32, 1.85], [3.06, -2.12, 1.88], [11.99, 2.13, 1.85], [12.03, 6.29, 1.9], [9.02, -6.36, 1.9], [3.07, 4.19, 3.99], [11.99, -0.03, 3.97], [6.06, -0.02, 3.96], [6.07, 4.2, 3.96], [6.04, 8.41, 3.97], [0.09, -0.04, 3.97], [9.04, -0.02, 3.94], [9.04, 4.19, 3.94], [9.06, 8.4, 4.0], [3.06, -0.03, 3.98], [12.02, 4.19, 3.97], [6.07, -4.26, 3.99], [9.0, -4.26, 4.01], [3.11, 6.28, 6.06], [12.05, 2.04, 6.1], [6.06, 2.05, 6.08], [6.06, 6.27, 6.07], [6.02, 10.49, 6.05], [9.06, -6.39, 6.13], [9.06, 2.05, 6.07], [9.04, 6.28, 6.08], [3.08, -2.17, 6.06], [3.06, 2.05, 6.1], [12.03, 6.27, 6.13], [6.05, -2.17, 6.06], [9.06, -2.17, 6.02], [12.07, -0.05, 8.18], [12.04, 4.08, 8.19], [6.06, 4.14, 8.14], [6.07, 8.37, 8.17], [0.11, -0.11, 8.16], [9.07, -4.29, 8.24], [9.06, 4.12, 8.14], [9.04, 8.36, 8.19], [3.1, -0.12, 8.19], [3.09, 4.17, 8.18], [6.08, -4.26, 8.32], [6.09, -0.12, 8.21], [9.05, -0.09, 8.17], [12.04, 1.91, 10.83], [12.08, 6.06, 10.25], [6.23, 6.16, 10.44], [6.06, 10.42, 10.51], [9.08, -6.53, 10.42], [7.26, -2.13, 10.47], [8.98, 6.04, 10.33], [2.83, -2.15, 10.19], [3.2, 2.03, 10.47], [3.18, 6.31, 10.35], [4.98, -2.55, 10.84], [5.97, 2.08, 10.23], [9.07, 2.09, 10.27], [9.56, -2.24, 10.37]]}, "notes_on_the_results": {"doubts": ["For the Ru interstitial, at the interface: the host can rebuild around it into a structure that is 0.34 eV lower in r²SCAN, at the relaxations' settings. That was set aside, so its forms here are only metastable, and a route through rebuilt ones might have a lower top."]}, "run_times": ["search for forms and paths on the learned potential PET-MAD (317 atoms): 28,668 s on 16 vCPUs (AMD EPYC).", "r²SCAN relaxations of forms, paths and saddles in the DFT code, 52 runs (317 atoms): 137 to 7,632 s each on 16 vCPUs (AMD EPYC, AMD EPYC 9755, Intel Xeon, Intel Xeon 6975P-C).", "search for forms and paths on the learned potential PET-MAD, 16 runs (129 to 317 atoms): 3 to 10,063 s each on 8 vCPUs (AMD EPYC, Intel Xeon).", "r²SCAN single point, with a search for lower electronic states, in the DFT code, 14 runs (317 atoms): 101 to 151 s each on one H100.", "PBEsol stresses of the perfect crystal, for its lattice, in the DFT code (2 atoms): 5 s on 16 vCPUs (AMD EPYC).", "PBEsol single point, with a search for lower electronic states, in the DFT code, 5 runs (128 to 317 atoms): 20 to 34 s each on one H100.", "RPBE stresses of the perfect crystal, for its lattice, in the DFT code (2 atoms): 5 s on 16 vCPUs (AMD EPYC).", "RPBE single point, with a search for lower electronic states, in the DFT code, 4 runs (317 atoms): 33 to 39 s each on one H100.", "r²SCAN single point, with a search for lower electronic states, in the DFT code, 4 runs (128 to 316 atoms): 28 to 113 s each on one H200.", "PBEsol single point, with a search for lower electronic states, in the DFT code, 3 runs (129 to 316 atoms): 19 to 36 s each on one H200.", "RPBE single point, with a search for lower electronic states, in the DFT code, 4 runs (128 to 316 atoms): 21 to 36 s each on one H200.", "r²SCAN relaxations of forms, paths and saddles in the DFT code, 3 runs (129 atoms): 261 to 1,051 s each on 8 vCPUs (AMD EPYC)."]}